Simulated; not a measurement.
{"fragment": "IrI3", "formula": "IrI3", "face": "IrAl(110)", "about": "Part of a network of reactions for the thermal atomic layer deposition of IrAl on itself. The slab was cut from the crystal at rev-vdW-DF2's lattice (a = 3.006 Å), and is 6.5 Å thick, with its lowest 50% of atoms held and Al and Ir outermost. In rev-vdW-DF2 it had the lowest surface energy, by only 1 to 3%, of 8 endings of 5 low-index faces that aren't polar, each in its smallest cell, at chemical potentials midway between those of the film's equilibria with its two neighbouring solids. In rev-vdW-DF2's tests of this slab with Cl, CO and an adatom, a finer k-mesh than the energies' moved an energy of adsorption by up to 0.04 eV (2.2%), a wider cell (where the site was the same) by 0.02 eV (1.0%), and more held layers by 0.08 eV (4.1%), where the percentages are of those energies' mean size.", "method": "Plane-wave PAW DFT. rev-vdW-DF2 made the structures and vibrations, from starts that learned potentials proposed, and r²SCAN+rVV10, optB88-vdW and RPBE are single points on those structures. optB88-vdW is close kin to rev-vdW-DF2, so their agreement shows little, and RPBE has no dispersion, so it binds large fragments too weakly. A star marks what is adsorbed. Each fragment is alone in its cell on a clean face, where a film that grows is crowded and rough. Energies are electronic, with no zero-point energy unless they say so. The slab is Al32Ir32, with its lowest 32 atoms held, in a cell of 1.02 nm² by 22.5 Å, with a dipole correction. Its k-mesh is 2×2 shifted for structures and 3×3 for energies, which are extrapolated from a Gaussian smearing of 0.2 eV. Each energy had a search for lower electronic states. rev-vdW-DF2's also tested for a magnet, and the other methods have spin only where it found one. Free molecules and solids were relaxed in rev-vdW-DF2 too, in cells and meshes of their own, and each method has one cutoff for them and the slab. Atoms count as bonded within 1.22 times the sum of their covalent radii plus 0.1 Å, and hollows of different stacking aren't told apart. Wavenumbers are with the slab held still, so by the reduced mass the stretch of a bond to one of its atoms is too low, by up to about half where that atom is much the lighter.", "search": "The learned potential PET-MAD relaxed 112 starts, which were made by docking it at random sites. It then tried 64 changes to the lowest. Another learned potential relaxed 144 more starts. DFT relaxed 5 of the proposed structures.", "known_errors": ["Against 9 binding energies of H, O and small molecules on Ru, Rh and Ir, derived from measurements, the mean absolute error was 0.33 eV (29% of the mean size) in rev-vdW-DF2, 0.49 (43%) in r²SCAN+rVV10, 0.33 (29%) in optB88-vdW and 0.29 (25%) in RPBE. In rev-vdW-DF2, all of them were too strong. RPBE's error is mostly that of NH₃ and two alkanes, which it binds too weakly or not at all. In rev-vdW-DF2, 7 differences between them of over 0.2 eV (0.61 on average) were 25% off, and 100% had the right sign. So rev-vdW-DF2 missed our pass mark (0.2 eV and 25%, with differences under 50% off and 85% right in sign). Trends between faces are barely tested. No measured case had a halogen, a precursor or a large ligand, or was on Mo or a compound.", "In all 26 whole reactions that were checked against tabulated enthalpies (of metal halides, carbonyls and RuO₄), all four methods put the way from the gaseous precursor to the film too far uphill, by a mean 1.6 to 1.9 eV a molecule (47% to 57% of the mean size). Their spread doesn't show this error, and how it's shared among the steps is unknown.", "A random 75 early fragments were searched again, about three times as hard and from another seed. In rev-vdW-DF2 that found a state over 0.1 eV lower (3% of a mean formation energy) in 6 of them, by at most 0.8 eV. The larger ones among them had had about 50 to 65 starts on PET-MAD, where later ones have 112."], "first_starts_that_became_something_else_on_PET-MAD": {"IrI2* + I*": 9}, "adsorption_energy_eV": {"reaction": "IrI3(g) → IrI3*", "unpaired_electrons_in_the_gas": 2, "rev-vdW-DF2": -5.9, "r²SCAN+rVV10": -6.32, "optB88-vdW": -5.69, "RPBE": -3.95, "range": "2.37 eV, 43% of their mean size (0.63 eV without RPBE)", "signs": "agree"}, "formation_energy_eV": {"reaction": "Ir(solid) + 3 HI(g) → IrI3* + 1.5 H2(g)", "rev-vdW-DF2": -3.92, "r²SCAN+rVV10": -4.34, "optB88-vdW": -3.96, "RPBE": -2.42, "range": "1.92 eV, 52% of their mean size (0.42 eV without RPBE)", "signs": "agree"}, "desorption": {"about": "Whole, by detailed balance with an ideal gas, assuming that every collision sticks with no barrier, on 15 sites a nm². It may react sooner. The adsorbate's atoms vibrate harmonically on a rigid slab, with imaginary modes and those under 50 cm⁻¹ raised to that, which understates the entropy of what is loosely bound.", "°C": [200, 300, 400], "rev-vdW-DF2_zero_point_change_on_adsorbing_eV": 0.02, "free_energy_of_adsorption_at_10_Pa_eV": {"rev-vdW-DF2": [-4.38, -4.07, -3.77], "r²SCAN+rVV10": [-4.79, -4.49, -4.18], "optB88-vdW": [-4.16, -3.86, -3.55], "RPBE": [-2.42, -2.12, -1.82]}, "log10_rate_constant_per_s": {"rev-vdW-DF2": [-43.1, -32.3, -24.8], "r²SCAN+rVV10": [-47.5, -36.0, -27.9], "optB88-vdW": [-40.8, -30.4, -23.2], "RPBE": [-22.3, -15.1, -10.1], "range": [25.2, 20.9, 17.8], "range_without_RPBE": [6.7, 5.6, 4.7]}}, "in_rev-vdW-DF2": {"bonded": "Ir to 2 Al and 2 Ir; I to 1 Ir; I to 1 Al and 1 Ir; I to 1 Al and 2 Ir", "bonds_to_the_slab_Å": {"Ir1–Al(s)": [2.38, 2.48], "Ir1–Ir(s)": [2.92, 2.94], "I2–Ir(s)": [2.75], "I3–Ir(s)": [2.78], "I3–Al(s)": [3.05], "I4–Ir(s)": [2.77, 3.16], "I4–Al(s)": [3.25]}, "own_bonds_Å": {"Ir1–I2": 2.87, "Ir1–I3": 2.7, "Ir1–I4": 2.66}, "bader_charge_e": -1.2, "bader_charges_e": {"Ir1": -0.95, "I2": -0.13, "I3": -0.08, "I4": -0.04}, "work_function_eV": {"clean": 5.22, "with_it": 4.76}, "d_band_centre_of_the_bonded_atoms_when_clean_eV": -1.69, "largest_move_of_a_slab_atom_Å": 0.24, "wavenumbers_cm-1": "26 40 47 57 76 95 98 103 110 115 131 157", "poses_and_their_eV_above_it_on_the_structures_mesh": [["Ir to 2 Al and 2 Ir; I to 1 Ir; I to 1 Al and 1 Ir; I to 1 Al and 2 Ir", 0.0], ["Ir to 2 Al and 2 Ir; I to 1 Al and 1 Ir; I to 1 Al and 2 Ir; I to 1 Ir", 0.0], ["Ir to 2 Al and 2 Ir; I to 1 Al and 1 Ir (×2); I to 1 Ir", 0.04]], "structure_Å": "Ir1 0.00 0.00 1.70; I2 -0.22 2.75 2.47; I3 -2.54 -0.65 2.34; I4 2.57 0.24 2.34; Al(s) -0.89 -1.48 -0.08; Al(s) 0.80 1.16 -0.23; Ir(s) -1.86 1.12 -0.27; Ir(s) 1.70 -1.41 -0.21; Ir(s) -0.12 3.56 -0.16; Ir(s) -3.53 -1.29 -0.17; Ir(s) 3.40 1.04 -0.19"}, "doubts": ["Some of these results are doubtful; see the notes after them."], "notes_on_the_results": {"doubts": ["In DFT 2 of its 5 starts didn't stay whole, and the lowest of those became IrI2* + I*, so this minimum may be a high and short-lived one, whose energy is no guide to how strongly the face binds it."]}, "run_times": ["a search for a fragment's poses with the learned potential PET-MAD (68 atoms): 195 s on 16 vCPUs (AMD EPYC).", "relaxations with a learned potential, and not DFT (68 atoms): 15 s on one shared H100.", "rev-vdW-DF2 relaxation of a slab, 6 runs (64 to 68 atoms): 18 to 244 s each on 16 vCPUs (AMD EPYC, Intel Xeon).", "rev-vdW-DF2 single point on a slab, with a search for lower electronic states, 4 runs (64 to 68 atoms): 18 to 617 s each on 16 vCPUs (AMD EPYC, Intel Xeon).", "r²SCAN+rVV10 single point on a slab, with a search for lower electronic states, 2 runs (64 to 68 atoms): 67 to 68 s each on 16 vCPUs (AMD EPYC).", "optB88-vdW single point on a slab, with a search for lower electronic states, 2 runs (64 to 68 atoms): 24 to 94 s each on 16 vCPUs (AMD EPYC, Intel Xeon).", "RPBE single point on a slab, with a search for lower electronic states, 2 runs (64 to 68 atoms): 18 to 21 s each on 16 vCPUs (AMD EPYC).", "rev-vdW-DF2 force constants of an adsorbate by finite differences in the DFT code (68 atoms): 242 s on 16 vCPUs (AMD EPYC)."]}